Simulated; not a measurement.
{"formula": "LiAlSn", "space_group": "F-43m", "property": "relaxed structure and formation energy", "method": {"name": "r²SCAN", "program": "dft", "known_error": "On alloys and other crystals with few anions or none in our tests, it missed measured formation enthalpies by 0.05 eV per atom and volumes by 1.5% on average. Its competing phases and elements may have used any of our builds. Put on one zero, their energies agreed within 0.13 meV per atom in nine of ten, but about one magnetic run in fifty ended in another state."}, "notes": ["A learned potential took the relaxation's first steps, and DFT finished it. No distortion of lower symmetry was looked for, except any that an order of spins or orbitals brings, so the crystal may be unstable against one.", "The values with spin–orbit coupling rest on a further run, with no atom moved. All the others leave it out.", "The hull is built from a list of measured and predicted phases of these elements, in the same method. Most of those were relaxed by a learned potential and then loosely by DFT, which in a few left the potential's cell as it was.", "The formation energy is relative to bcc Li, fcc Al and grey Sn.", "Our list of phases has no other structure of this formula, so none was compared.", "With spin–orbit coupling a gap in r²SCAN is usually too narrow, so it needn't be nearer the real one than the gap without."], "caution": "Some of these results are doubtful; see the notes after them.", "structure": {"cell": {"a": 6.411}, "sites": [["Li", "4a", 0, 0, 0], ["Al", "4b", 0.5, 0.5, 0.5], ["Sn", "4c", 0.25, 0.25, 0.25]], "relaxed_in": "r²SCAN", "before_relaxation": {"source": "a calculated one from the Alexandria database", "space_group": "F-43m", "cell": {"a": 6.452}, "sites": [["Li", "4a", 0, 0, 0], ["Al", "4b", 0.5, 0.5, 0.5], ["Sn", "4c", 0.25, 0.25, 0.25]]}}, "values": {"formation_energy_eV_per_atom": -0.232, "energy_above_hull_meV_per_atom": 0, "cohesive_energy_eV_per_atom": 3.04, "band_gap_eV": 0.34, "gap_is_direct": false, "least_direct_gap_eV": 1.54, "density_g_per_cm3": 3.85, "volume_Å3_per_atom": 21.96, "magnetic_order": "none", "formation_energy_with_spin_orbit_eV_per_atom": -0.233, "band_gap_with_spin_orbit_eV": 0.19, "least_direct_gap_with_spin_orbit_eV": 1.39, "dimensions_of_bonding": 3, "is_polar": false, "nearest_neighbours_Å": {"Al–Sn": 2.78, "Li–Sn": 2.78}, "neighbours": {"Li": "4 Sn at 2.78 Å and 6 Al at 3.21 Å", "Al": "4 Sn at 2.78 Å and 6 Li at 3.21 Å", "Sn": "4 Al at 2.78 Å and 4 Li at 2.78 Å"}, "lowest_mixture_of_other_formulas": [{"formula": "LiSn", "space_group": "I4_1/amd", "share_of_atoms": 0.667, "formation_energy_eV_per_atom": -0.329, "structure_is_from": "the Materials Project"}, {"formula": "Al", "share_of_atoms": 0.333}], "energy_above_that_mixture_meV_per_atom": -12}, "notes_on_the_results": {"notes": ["With a gap as narrow as this crystal's, r²SCAN can put the wrong valley lowest, as it does in Ge.", "The relaxed crystal is itself among the listed phases, one built by analogy with a form of LiAlGe.", "No moments survive from a start with parallel spins.", "The band gap is indirect, from Γ to X. The least direct gap lies at Γ.", "In r²SCAN, a gap as narrow as this crystal's is often half the real one, or less."]}, "run_times": {"relaxation_and_ground_state": ["The learned potential PET-MAD, first guess at the structure, which DFT may not use (3 atoms): 10 s on 4 vCPUs (AMD EPYC).", "r²SCAN single point, 5 runs (3 atoms): from 3 s (6×6×6 k-mesh, light settings) to 7 s (5×5×5 k-mesh, spin-polarised) on 4 vCPUs (Intel Xeon), summing to 25 s.", "r²SCAN relaxation (3 atoms, 7×7×7 k-mesh, 4 steps): 9 s on 4 vCPUs (Intel Xeon).", "r²SCAN single point with band energies, 2 runs (3 atoms, 7×7×7 k-mesh): 4 s (bands at 5 k-points) and 8 s (bands at 72 k-points) on 4 vCPUs (Intel Xeon).", "r²SCAN+SOC single point with band energies, 2 runs (3 atoms, 6×6×6 k-mesh): 5 s (bands at 8 k-points) and 6 s (with a search for the band edges over many further k-points) on 4 vCPUs (Intel Xeon).", "Together these used 4.5 vCPU-minutes."]}}